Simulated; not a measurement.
{"formula": "InSb", "space_group": "F-43m", "property": "an insulator's onset of absorption, refractive index and limiting solar efficiency", "method": {"name": "an absorption spectrum, starting from the crystal as relaxed in r²SCAN+rVV10", "program": "dft", "settings": {"gap": "own", "wavelength": 589, "thickness": 500}, "run_in": "r²SCAN+rVV10", "in_general": "Direct transitions are summed as independent particles, usually on r²SCAN's bands, and all are moved by one shift, to the chosen method's least direct gap. Excitons, local fields, phonons and spin–orbit coupling are left out. Abbe numbers are typically a quarter too high, and absorption near the edge is often only half the measured. The DFT code gives the shifted dielectric function and the gap's transitions, from few k-points, since it interpolates by k·p theory. Our own scripts work out the absorption, indices, Kane energy and a film's limiting efficiency under NREL's ASTM G173 spectrum."}, "values": {"photon_energy_at_which_absorption_reaches_1_per_μm_in_eV": null, "height_of_the_onset_of_absorption_above_the_band_gap_in_eV": null, "Kane_energy_of_the_transition_across_the_least_direct_gap_in_eV": null, "spread_of_the_onset_of_absorption_between_polarisations_in_eV": null, "absorption_coefficient_at_589_nm_in_per_μm": null, "limiting_solar_efficiency_of_a_film_500_nm_thick_in_%": null, "refractive_index_at_589_nm": null, "refractive_index_at_589_nm_if_that_lies_below_the_direct_gap": null, "long-wave_refractive_index_by_independent_particles": null, "electronic_permittivity_by_independent_particles": null, "birefringence_at_589_nm": null, "birefringence_at_589_nm_if_that_lies_below_the_direct_gap": null, "long-wave_birefringence_by_independent_particles": null, "Abbe_number": null}, "structure": {"cell": {"a": 6.522}, "sites": [["In", "4a", 0, 0, 0], ["Sb", "4c", 0.25, 0.25, 0.25]], "relaxed_in": "r²SCAN+rVV10", "starting_structure": "a measured one from the Crystallography Open Database"}, "notes_on_the_results": {"notes": ["Optical spectrum by independent particles, in the DFT code with r²SCAN+rVV10, without excitons, local fields, phonons or spin–orbit coupling. The least direct gap is the same as in r²SCAN+rVV10, 0.11 eV. That is also its band gap.", "The transition across r²SCAN+rVV10's least direct gap, at Γ, is allowed: its Kane energy 2|p|²/m is 16.37 eV, as a mean over polarisations. That is summed over the 3 transitions within about 0.03 eV of the lowest.", "Averaged over polarisations, absorption reaches 1 per μm (10⁴ cm⁻¹) at 0.40 eV, which is 0.29 eV above the band gap of 0.11 eV, and 10 per μm at 1.56 eV. At 589 nm (2.10 eV) it is 41 per μm.", "Up to 7 eV, the mean ε₂ has peaks of 16 at 1.9 eV, 27 at 3.8 eV and 11 at 5.0 eV.", "With the ions held, the mean permittivity is 16.61 in the static limit, for a long-wave index of 4.08. At 589 nm the refractive index is 3.76. That photon's energy lies above the direct gap, so the index there is the real part of a complex one, and can change fast with the wavelength. The index doesn't rise from 656 nm to 486, where it is 4.37 and 3.38, so it has no Abbe number.", "Sunlight (AM1.5G) offers 69.0 mA/cm² above the band gap of 0.11 eV, of which a film 500 nm thick on a mirror, with no reflection at its front, absorbs 65.5. With only the radiative loss of a perfect absorber with that gap, the film's efficiency would be 0.2%.", "The unshifted direct gap is under 0.15 eV. The dipoles grow as one over that gap, and a shift doesn't shrink them, so the absorption near the edge can be far too high. These values therefore don't count as results."]}, "run_times": {"this_calculation": ["r²SCAN+rVV10 single point with independent-particle optics, 2 runs (2 atoms, 8×8×8 k-mesh): 5 s (1 k-point for the optics, 4 empty bands) and 11 s (13 empty bands) on 4 vCPUs (Intel Xeon)."]}}